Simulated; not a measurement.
{"formula": "Ti2FeIr9", "space_group": "P4/mmm", "property": "magnetic moments under pressure", "method": {"name": "r²SCAN, from cells of slightly less and more volume with the shape and atoms relaxed, at 0 K", "program": "dft", "known_error": "In our tests of r²SCAN on three strongly magnetic metals, the net moment's fall with pressure was within 12% of the measured one in two of them, but three times too small in YFe₂, and in 29 crystals whose d ln m/d ln V was 1 or more, another meta-GGA found no magnetic order in half, and typically differed by a factor of two in the rest."}, "notes": ["The values leave out spin–orbit coupling.", "The remaining notes are on the crystal's structure and ground state.", "r²SCAN puts the magnetic metals Cr, Fe and Co too low in energy beside many of their compounds, so one that has been made can seem unstable, most of all where that element is among its competing phases.", "r²SCAN can give a metal moments that are too large, or that the real one lacks, and can choose the wrong order."], "values": {"log_moment_slope_with_log_volume": 0.85, "hydrostatic_bulk_modulus_GPa": 315}, "structure": {"cell": {"a": 3.837, "c": 11.509}, "sites": [["Ti", "2g", 0, 0, 0.3321], ["Fe", "1a", 0, 0, 0], ["Ir", "1c", 0.5, 0.5, 0], ["Ir", "2e", 0, 0.5, 0.5], ["Ir", "2h", 0.5, 0.5, 0.3327], ["Ir", "4i", 0, 0.5, 0.1645]], "relaxed_in": "r²SCAN", "starting_structure": "a calculated one from the Alexandria database"}, "ground_state": {"method": "r²SCAN", "program": "dft", "energy_above_hull_meV_per_atom": 11, "magnetic_order": "ferromagnetic"}, "notes_on_the_results": {"notes": ["With 2% less and more volume (steps of 0.02 in ln V), and the shape and atoms relaxed, in the same magnetic order, the pressure changes by +6.59 and −5.99 GPa, which is a bulk modulus of 315 GPa. Each 1% of volume changes a by 0.34% and c by 0.32%.", "The integral of the spin density's size, which is 0.36 μB per atom, changes by −1.71% when squeezed and by +1.67% when stretched, so d ln m/d ln V is 0.85. The net moment changes by −0.038 and +0.038 μB per formula unit."]}, "run_times": {"this_property": ["r²SCAN relaxation in a fixed cell, 5 runs (12 atoms, 486 k-points, spin-polarised): from 25 s (2 steps) to 60 s (3 steps) on 16 vCPUs (Intel Xeon), summing to 3.7 min."]}}